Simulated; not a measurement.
{"material": "amorphous SiO₂/largely crystalline HfO₂ with an oxide layer of 75% Ce and 25% Al", "family": "dipole layers between amorphous silica and largely crystalline hafnia", "design": {"dopant": "Al", "codopant": "Ce", "share": 75}, "added_cations_1e14_per_cm2": {"Al": 1.81, "Ce": 5.44}, "method": "Learned potentials made this structure. NEP89 quenched the two films, and PET-MAD relaxed them, and then, with every mass set to 25 u, melted the middle of the stack at 5000 K, held it at 3200 K for 4.5 ps, cooled it to 1400 K in 9 ps and then to 100 K, and relaxed it. r²SCAN at 500 eV (PAW, Γ point, dipole correction) then relaxed it for up to 12 steps, towards 0.12 eV/Å. Atoms tagged 0 stayed where the potentials put them, and those tagged 2 moved as one body. The undoped stacks' and crystalline oxides' values were calculated beforehand in the DFT code, with the same PAW files. A threshold shift is the vacuum step of a blank, which is the same stack with a layer of HfO₂, less this stack's.", "check_against_measurements": "This method missed its check: for six elements, differences between mean shifts were 0.32 V off, where 0.25 was allowed and predicting no change gives 0.44. That supports a large change's direction, and not its size. The other quantities are unchecked. Measured with Al alone, in other stacks: +40 mV for each 10¹⁴/cm² (Suarez-Segovia et al., IEEE Electron Device Letters), and +0.12 V for 0.56 nm of its oxide (Zheng et al., IEEE Transactions on Electron Devices, 2022). No measured shift was compared for Ce.", "limits": "There is no silicon channel, gate metal or fixed charge, and the layer was put at the interface by hand. The potentials have no explicit long-range electrostatics. PET-MAD's energies favour large dipoles more than r²SCAN's do, so it probably exaggerates differences between layers. The slab's free faces can set its gap. The melt's height is fixed by an assumed volume for each oxide, which the added thickness mostly repeats.", "note": "This is one small glass. Its step scatters from glass to glass by 0.6 to 1.2 V, depending on the layer, so only the mean of many is a prediction. A state's shares are as the DFT code divides it among the atoms, and another division would give other shares.", "zero_of_the_shifts": "The blank only adds HfO₂ to HfO₂, which should shift nothing, yet its vacuum step lies 0.26 ± 0.05 V from that of the stack with no layer, for an unknown cause. So the zero of these shifts is unsure by about that much, and those from the blank were mostly more negative than the measured ones.", "threshold_shift_of_all_cells_V": {"mean": -0.369, "standard_error": 0.062, "cells": 121, "mean_from_the_stack_with_no_layer": -0.102}, "r2SCAN": {"vacuum_step_hafnia_less_silica_eV": -0.289, "slab_gap_eV": 1.07, "highest_filled_state_shares": {"O": 0.95, "Si": 0.0, "Hf": 0.05, "Ce": 0.0, "Al": 0.0}, "lowest_empty_state_shares": {"O": 0.04, "Si": 0.0, "Hf": 0.0, "Ce": 0.96, "Al": 0.0}, "threshold_shift_V": -1.4, "largest_force_left_eV_per_angstrom": 0.758, "dopants": {"Al": {"effective_coordination_number": 3.94, "oxygen_bond_angstrom": 1.78, "share_of_its_oxygens_on_Si": 0.5, "share_of_its_oxygens_on_Hf": 0.5}, "Ce": {"effective_coordination_number": 4.47, "oxygen_bond_angstrom": 2.218, "share_of_its_oxygens_on_Si": 0.48, "share_of_its_oxygens_on_Hf": 0.43}}, "Si_O_Si_bridges": 41, "oxygens_on_one_Si": 14, "O_O_bonds": 0}, "structure_from_the_learned_potentials": {"cell_angstrom": [10.5, 10.5, 29.0], "elements": "O O O O O O O O O Si O O Si Si O Si Si Si O O O O O O O Si O O O O O Si O O O O O O O O O O Si Si Si O Si O O O Si O O O Si Si O O Si Si Si O Si O Si Si O O Si O Si Si O Hf O O O O O O O Hf Hf O O O Hf Hf O Hf O O O Hf Hf O Hf O O O Hf O O O O O O Hf O O O O Hf O O Hf O Hf Hf O O O O Hf O Hf O O O O O Hf O Hf Hf O Hf Hf O Hf O Hf O O O O O O O O Ce O Ce O Al O O Al Ce O Ce O Ce Ce O O O", "tags": "10010001001010111010110111011000110111100011001000000010111011111011000022212112122111212112221111111212121121222111112212211211122222122122212211111111111111111111111", "positions_angstrom": [[0.64, 2.995, 10.271], [7.977, 2.748, 6.912], [0.426, 9.484, 7.495], [3.063, 2.475, 10.309], [2.584, 2.646, 5.785], [4.185, 0.449, 6.246], [9.515, 9.741, 5.308], [1.574, 5.58, 9.915], [2.039, 4.202, 7.811], [7.746, 1.691, 8.108], [7.846, 10.064, 12.136], [6.371, 1.012, 7.651], [2.733, 1.158, 9.467], [0.568, 9.525, 5.868], [8.037, 8.293, 17.856], [5.296, 5.069, 9.752], [1.126, 4.402, 10.948], [9.56, 9.828, 8.282], [7.727, 4.019, 11.668], [1.297, 8.131, 5.371], [8.473, 6.067, 10.244], [4.093, 0.329, 9.775], [8.597, 4.931, 5.671], [9.296, 6.061, 19.143], [7.532, 2.284, 9.6], [7.102, 0.78, 12.949], [0.085, 3.268, 6.283], [9.702, 1.027, 11.43], [5.499, 6.218, 10.856], [8.351, 9.051, 7.527], [9.152, 0.88, 8.112], [5.559, 10.349, 6.904], [1.337, 1.86, 12.59], [10.261, 4.769, 11.692], [2.138, 6.81, 7.546], [6.297, 1.723, 11.818], [9.445, 9.434, 9.857], [8.705, 0.774, 17.976], [5.893, 0.237, 13.854], [9.245, 4.48, 8.255], [2.243, 1.184, 7.937], [7.773, 6.522, 7.622], [8.753, 5.316, 11.685], [0.668, 1.63, 11.146], [9.147, 3.828, 6.746], [1.614, 5.299, 5.488], [1.972, 5.192, 13.552], [8.038, 7.598, 5.285], [1.598, 0.23, 5.535], [6.657, 4.666, 8.882], [1.607, 3.85, 6.293], [4.051, 5.562, 8.805], [10.165, 6.702, 6.651], [6.602, 9.758, 5.764], [6.785, 2.96, 10.863], [1.216, 6.734, 6.211], [4.206, 2.815, 14.062], [3.107, 8.422, 9.86], [4.474, 9.249, 9.594], [2.69, 1.112, 6.368], [5.348, 7.529, 11.817], [3.104, 10.257, 12.466], [6.608, 7.361, 14.581], [6.479, 7.508, 12.939], [9.3, 9.929, 11.421], [8.066, 5.465, 8.802], [5.308, 3.661, 10.615], [5.169, 7.877, 15.133], [8.619, 6.443, 6.249], [5.19, 9.317, 8.136], [2.451, 5.576, 8.559], [8.099, 9.102, 5.915], [5.521, 3.876, 21.898], [4.052, 7.376, 23.285], [2.756, 2.129, 23.66], [10.216, 6.291, 16.072], [5.198, 9.126, 23.71], [7.947, 8.216, 15.048], [3.224, 5.676, 14.496], [8.051, 3.877, 21.708], [6.767, 8.825, 20.053], [6.638, 5.626, 22.188], [1.387, 2.129, 22.185], [1.364, 1.936, 20.046], [0.212, 9.668, 17.348], [3.915, 0.11, 16.016], [1.388, 9.128, 22.183], [0.334, 5.543, 17.906], [10.449, 2.126, 23.712], [3.542, 0.409, 19.607], [3.91, 7.543, 12.629], [2.757, 9.131, 23.657], [2.755, 5.632, 23.659], [4.051, 0.376, 23.288], [5.526, 5.211, 18.395], [3.843, 5.465, 19.397], [2.425, 3.699, 19.565], [2.264, 0.374, 18.114], [1.614, 7.109, 17.991], [3.926, 2.426, 19.399], [8.747, 9.732, 16.604], [2.801, 7.378, 21.7], [1.742, 9.3, 20.075], [5.196, 5.625, 23.71], [2.234, 8.521, 14.906], [8.006, 5.629, 23.664], [7.179, 2.372, 19.992], [6.892, 1.61, 18.179], [0.271, 3.878, 21.898], [9.706, 9.283, 19.984], [0.272, 7.378, 21.897], [10.45, 9.128, 23.71], [9.302, 7.377, 23.29], [4.787, 4.279, 16.698], [10.056, 3.754, 18.704], [5.943, 8.861, 18.249], [6.828, 5.525, 20.007], [2.013, 10.161, 16.166], [4.05, 3.875, 23.288], [8.052, 0.378, 21.706], [5.602, 6.977, 17.737], [8.008, 2.13, 23.665], [8.053, 7.376, 21.706], [8.358, 4.106, 19.592], [1.431, 5.562, 20.076], [6.639, 2.128, 22.19], [1.216, 6.58, 13.13], [4.067, 8.803, 19.128], [5.496, 8.789, 10.78], [2.801, 0.378, 21.702], [5.523, 0.378, 21.898], [9.304, 0.376, 23.289], [0.273, 0.378, 21.894], [1.387, 5.629, 22.184], [2.747, 7.283, 19.528], [5.198, 2.127, 23.715], [6.639, 9.127, 22.188], [0.392, 0.088, 19.158], [5.525, 7.377, 21.897], [9.301, 3.877, 23.292], [8.007, 9.13, 23.663], [8.538, 7.812, 19.726], [2.799, 3.878, 21.704], [10.449, 5.628, 23.713], [6.66, 10.067, 16.673], [8.012, 1.846, 13.751], [5.441, 0.387, 18.801], [9.109, 3.322, 15.619], [1.447, 0.458, 10.266], [7.174, 3.817, 17.883], [3.773, 1.858, 12.324], [1.275, 4.06, 14.486], [10.245, 1.983, 14.425], [8.749, 6.222, 12.998], [5.543, 0.392, 15.56], [9.804, 10.403, 14.995], [10.324, 8.999, 12.269], [3.603, 7.446, 14.479], [2.061, 8.702, 11.794], [1.956, 4.172, 17.625], [3.08, 3.448, 15.861], [2.307, 4.424, 12.106], [10.012, 7.375, 14.355], [7.098, 3.742, 15.391], [6.172, 1.957, 16.217], [6.836, 5.782, 14.982], [1.564, 1.498, 15.538]]}, "structure_after_r2SCAN": {"cell_angstrom": [10.5, 10.5, 29.0], "elements": "O O O O O O O O O Si O O Si Si O Si Si Si O O O O O O O Si O O O O O Si O O O O O O O O O O Si Si Si O Si O O O Si O O O Si Si O O Si Si Si O Si O Si Si O O Si O Si Si O Hf O O O O O O O Hf Hf O O O Hf Hf O Hf O O O Hf Hf O Hf O O O Hf O O O O O O Hf O O O O Hf O O Hf O Hf Hf O O O O Hf O Hf O O O O O Hf O Hf Hf O Hf Hf O Hf O Hf O O O O O O O O Ce O Ce O Al O O Al Ce O Ce O Ce Ce O O O", "tags": "10010001001010111010110111011000110111100011001000000010111011111011000022212112122111212112221111111212121121222111112212211211122222122122212211111111111111111111111", "positions_angstrom": [[0.628, 2.998, 10.262], [7.977, 2.748, 6.912], [0.426, 9.484, 7.495], [3.055, 2.528, 10.268], [2.584, 2.646, 5.785], [4.185, 0.449, 6.246], [9.515, 9.741, 5.308], [1.547, 5.575, 9.899], [2.039, 4.202, 7.811], [7.746, 1.691, 8.108], [7.799, 9.993, 11.993], [6.371, 1.012, 7.651], [2.74, 1.187, 9.463], [0.568, 9.525, 5.868], [7.898, 8.378, 17.522], [5.293, 5.056, 9.747], [1.135, 4.399, 10.951], [9.56, 9.828, 8.282], [7.743, 4.037, 11.708], [1.297, 8.131, 5.371], [8.5, 6.066, 10.23], [4.106, 0.371, 9.771], [8.597, 4.931, 5.671], [9.285, 5.995, 18.66], [7.548, 2.304, 9.595], [7.099, 0.656, 12.914], [0.085, 3.268, 6.283], [9.681, 1.026, 11.381], [5.487, 6.216, 10.835], [8.351, 9.051, 7.527], [9.152, 0.88, 8.112], [5.559, 10.349, 6.904], [1.298, 1.895, 12.588], [10.263, 4.727, 11.72], [2.138, 6.81, 7.546], [6.422, 1.778, 11.876], [9.463, 9.401, 9.833], [8.562, 1.037, 17.283], [5.743, 0.177, 13.631], [9.245, 4.48, 8.255], [2.243, 1.184, 7.937], [7.773, 6.522, 7.622], [8.777, 5.333, 11.671], [0.655, 1.638, 11.142], [9.147, 3.828, 6.746], [1.614, 5.299, 5.488], [2.05, 5.218, 13.532], [8.038, 7.598, 5.285], [1.598, 0.23, 5.535], [6.657, 4.666, 8.882], [1.607, 3.85, 6.293], [4.051, 5.562, 8.805], [10.165, 6.702, 6.651], [6.602, 9.758, 5.764], [6.826, 2.98, 10.867], [1.216, 6.734, 6.211], [4.311, 2.97, 13.895], [3.109, 8.464, 9.848], [4.47, 9.289, 9.577], [2.69, 1.112, 6.368], [5.342, 7.561, 11.735], [3.109, 10.368, 12.416], [6.59, 7.544, 14.494], [6.449, 7.528, 12.867], [9.283, 9.929, 11.369], [8.066, 5.465, 8.802], [5.335, 3.65, 10.625], [5.144, 8.082, 15.056], [8.619, 6.443, 6.249], [5.19, 9.317, 8.136], [2.451, 5.576, 8.559], [8.099, 9.102, 5.915], [5.654, 3.77, 21.564], [4.185, 7.271, 22.951], [2.889, 2.024, 23.326], [10.319, 6.435, 15.884], [5.331, 9.021, 23.376], [7.926, 8.449, 14.801], [3.312, 5.806, 14.351], [8.184, 3.772, 21.374], [6.779, 8.777, 19.758], [6.771, 5.521, 21.854], [1.52, 2.024, 21.851], [1.566, 1.726, 19.727], [-0.002, 9.564, 17.191], [3.56, 0.446, 15.443], [1.522, 9.023, 21.849], [0.52, 5.689, 17.647], [10.582, 2.021, 23.378], [3.449, 0.425, 19.24], [3.91, 7.652, 12.529], [2.89, 9.026, 23.323], [2.888, 5.527, 23.325], [4.184, 0.271, 22.954], [5.539, 5.19, 18.184], [3.896, 5.19, 19.212], [2.258, 3.656, 19.212], [2.196, 0.11, 17.738], [1.88, 7.142, 17.671], [3.705, 2.465, 18.443], [8.662, 9.808, 16.241], [2.934, 7.273, 21.366], [1.745, 9.14, 19.778], [5.329, 5.52, 23.376], [2.172, 8.589, 14.63], [8.139, 5.524, 23.33], [7.246, 2.331, 19.611], [6.757, 1.684, 17.784], [0.404, 3.773, 21.564], [9.638, 9.117, 19.713], [0.405, 7.273, 21.563], [10.583, 9.022, 23.376], [9.435, 7.272, 22.956], [4.871, 4.464, 16.392], [10.356, 3.748, 18.644], [5.863, 8.958, 18.038], [6.971, 5.493, 19.666], [1.587, 10.186, 15.845], [4.183, 3.77, 22.954], [8.185, 0.272, 21.372], [5.169, 7.051, 17.838], [8.141, 2.024, 23.331], [8.186, 7.271, 21.372], [8.474, 4.02, 19.23], [1.518, 5.599, 19.715], [6.772, 2.023, 21.856], [1.234, 6.57, 13.023], [4.076, 8.957, 19.052], [5.53, 8.806, 10.706], [2.934, 0.273, 21.368], [5.656, 0.273, 21.564], [9.437, 0.271, 22.955], [0.406, 0.272, 21.56], [1.52, 5.524, 21.85], [3.074, 7.172, 19.178], [5.331, 2.021, 23.381], [6.772, 9.022, 21.854], [0.428, -0.132, 19.002], [5.658, 7.271, 21.563], [9.434, 3.772, 22.958], [8.14, 9.025, 23.329], [8.464, 7.682, 19.344], [2.932, 3.773, 21.37], [10.582, 5.523, 23.379], [6.467, 10.19, 16.424], [8.073, 1.386, 13.951], [5.382, 0.463, 18.582], [8.855, 3.715, 15.009], [1.455, 0.483, 10.267], [7.186, 3.813, 17.533], [3.834, 1.941, 12.28], [1.376, 4.06, 14.437], [10.227, 2.256, 14.378], [8.735, 6.323, 12.907], [5.287, 0.41, 15.305], [10.24, 10.214, 14.85], [10.315, 9.002, 12.203], [3.604, 7.55, 14.367], [2.07, 8.801, 11.778], [1.99, 4.276, 17.277], [3.23, 3.051, 15.961], [2.348, 4.433, 12.067], [10.066, 7.481, 14.185], [6.744, 3.922, 15.11], [5.733, 2.054, 15.965], [6.827, 6.032, 15.047], [1.291, 1.718, 15.702]]}, "run_times": ["melt and quench of 2 cells with the learned potential PET-MAD, 64 runs (167 atoms): 2,063 to 5,557 s each on 4 vCPUs (AMD EPYC, Intel Xeon).", "r²SCAN relaxation, 128 runs (167 atoms): 404 to 10,695 s each on 16 vCPUs (AMD EPYC, Intel Xeon).", "HSE06 single point, 3 runs (167 atoms): 471 to 1,102 s each on 16 vCPUs (AMD EPYC, Intel Xeon)."]}